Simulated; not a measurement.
{"formula": "CdZn4S5", "space_group": "P3m1", "property": "point defect", "of": {"defect": "Zn vacancy", "site": ["Zn", "1b", "1/3", "2/3", 0.1027]}, "method": {"name": "HSE06 supercell at one k-point, with the atoms held where r²SCAN left them after a search in PBEsol, and corrected for its size", "program": "VASP 6.6.1, with our DFT code for the band gap and the permittivities, and pydefect 0.10.1 for the correction", "known_error": "This sort of defect wasn't checked systematically, but donors' levels deeper than 0.1 eV were 0.3 eV from measured ones on average, and anion vacancies' 0.5 eV; it binds localised holes less deeply than our study in r²SCAN, by up to 2 eV in the widest gaps."}, "notes": ["VASP then ran HSE06 on six of the defect's structures and on the perfect cell, with the atoms held. Those are the states that were stable in r²SCAN or might become so, and the hybrid hasn't tested any other charge. The valence-band top is the perfect cell's highest level, moved by r²SCAN's step from its k-point to the true top, and the gap of 2.6 eV is HSE06's by our DFT code.", "The remaining notes are on the crystal's structure and ground state.", "The gap in r²SCAN is typically 20 to 30% too narrow, by our tests."], "caution": "Some of these results are doubtful; see the notes after them.", "structure": {"cell": {"a": 3.864, "c": 31.972}, "sites": [["Cd", "1a", 0, 0, 0], ["Cd", "1a", 0, 0, 0.2094], ["Zn", "1a", 0, 0, 0.4092], ["Zn", "1a", 0, 0, 0.6029], ["Zn", "1a", 0, 0, 0.7966], ["Zn", "1b", "1/3", "2/3", 0.1027], ["Zn", "1b", "1/3", "2/3", 0.3123], ["Zn", "1b", "1/3", "2/3", 0.506], ["Zn", "1b", "1/3", "2/3", 0.6998], ["Zn", "1b", "1/3", "2/3", 0.8932], ["S", "1a", 0, 0, 0.0791], ["S", "1a", 0, 0, 0.2885], ["S", "1a", 0, 0, 0.4822], ["S", "1a", 0, 0, 0.676], ["S", "1a", 0, 0, 0.8697], ["S", "1b", "1/3", "2/3", 0.1754], ["S", "1b", "1/3", "2/3", 0.3854], ["S", "1b", "1/3", "2/3", 0.5791], ["S", "1b", "1/3", "2/3", 0.7728], ["S", "1b", "1/3", "2/3", 0.9659]], "relaxed_in": "r²SCAN", "starting_structure": "a calculated one from the Materials Project"}, "values": {"stable_charges": null, "transition_levels": null}, "ground_state": {"method": "r²SCAN", "program": "our DFT code", "energy_above_hull_meV_per_atom": 23, "magnetic_order": "none"}, "notes_on_the_results": {"notes": ["Charges from +2 to −2 were calculated, in a supercell of 180 atoms whose images lie 11.6 Å apart. There, at one mean-value k-point, away from Γ, VASP relaxed 27 defect structures with PBEsol, and then, with r²SCAN, the best at each charge that the defect held. A relaxation stops, often at its first step in the second functional, once it is predicted to gain under 4 meV more in the first or 8 meV in the second, and that gain is counted. One that runs out of steps may have up to 50 meV left. The size correction (after Kumagai and Oba) uses a static permittivity of 8.5 to 8.8 by axis. Of three sites it is on the one that is lowest at a charge of −2, by 0.11 and 0.21 eV in PBEsol. Its other charges were started only there, and on another site its levels may differ. Of the eight sites that Zn has, only three were calculated.", "Its levels in HSE06 aren't settled, since not every run finished soundly.", "Counting from the valence-band top, the study from r²SCAN's energies, in the same gap, has (+2/−1) unsettled at 0.21 eV; (−1/−2) at 0.97 eV. That study's energy at a charge of −1 isn't plain r²SCAN's, whose self-interaction tends to spread a carrier. The trapped hole's energy is taken from its orbital, as calculated in the same structure without that carrier.", "These further numbers aren't settled. By HSE06's own states, at +2, 0, −1 and −2, (+2/0) lies 0.36 eV above the valence-band top, (0/−1) lies 0.65 eV above the valence-band top and (−1/−2) lies 0.71 eV above the valence-band top."]}, "run_times": {"this_property": ["Our DFT code, r²SCAN single point (20 atoms, 36 k-points): 11 s on 4 vCPUs (Intel Xeon 6975P-C).", "Our DFT code, HSE06 single point (20 atoms, 36 k-points): 73 s on 16 vCPUs (AMD EPYC).", "Our DFT code, r²SCAN single point with band energies (20 atoms, 64 k-points, bands at 4 k-points): 19 s on 4 vCPUs (AMD EPYC).", "Our DFT code, r²SCAN DFPT Γ-point phonons, permittivity and Born charges with their ground state (20 atoms, 49 k-points, further k-points of its own for the field's response): 2.2 min on 16 vCPUs (AMD EPYC).", "pydefect, finite-size charge corrections, 37 runs: 2 to 28 s each on 4 vCPUs, summing to 3.4 min.", "Its runs, timed or not, include those on the perfect crystal, and the semilocal search for the defect's structures."]}}